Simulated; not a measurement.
{"formula": "Au5Zn2", "space_group": "Ibam", "property": "relaxed structure and formation energy", "method": {"name": "r²SCAN", "program": "dft", "known_error": "On alloys and other crystals with few anions or none in our tests, it missed measured formation enthalpies by 0.05 eV per atom and volumes by 1.5% on average. Its competing phases and elements may have used any of our builds. Put on one zero, their energies agreed within 0.13 meV per atom in nine of ten, but about one magnetic run in fifty ended in another state."}, "notes": ["A learned potential took the relaxation's first steps, and DFT finished it. No distortion of lower symmetry was looked for, except any that an order of spins or orbitals brings, so the crystal may be unstable against one.", "The values with spin–orbit coupling rest on a further run, with no atom moved. All the others leave it out.", "The hull is built from a list of measured and predicted phases of these elements, in the same method. Most of those were relaxed by a learned potential and then loosely by DFT, which in a few left the potential's cell as it was.", "In our tests the cohesive energies of 22 transition metals missed by 0.4 eV per atom on average, and a compound carries its elements' errors in proportion.", "The states at the Fermi level are averaged over about 0.1 eV.", "A label such as Au1 counts that element's sites, in the structure's order.", "The formation energy is relative to fcc Au and hcp Zn."], "structure": {"cell": {"a": 6.806, "b": 12.554, "c": 5.515}, "sites": [["Au", "4a", 0, 0, 0.25], ["Au", "8g", 0, 0.2309, 0.25], ["Au", "8j", 0.1571, 0.4134, 0], ["Zn", "8j", 0.2269, 0.6223, 0]], "relaxed_in": "r²SCAN", "before_relaxation": {"source": "a calculated one from the Alexandria database", "space_group": "Ibam", "cell": {"a": 6.85, "b": 12.68, "c": 5.614}, "sites": [["Au", "4a", 0, 0, 0.25], ["Au", "8g", 0, 0.2303, 0.25], ["Au", "8j", 0.1589, 0.4121, 0], ["Zn", "8j", 0.2257, 0.622, 0]]}}, "values": {"formation_energy_eV_per_atom": -0.143, "energy_above_hull_meV_per_atom": 19, "cohesive_energy_eV_per_atom": 3.01, "band_gap_eV": 0.0, "states_at_fermi_level_per_eV_per_atom": 0.23, "unenhanced_sommerfeld_coefficient_mJ_per_K2_per_mol_of_atoms": 0.54, "density_g_per_cm3": 15.73, "volume_Å3_per_atom": 16.83, "magnetic_order": "none", "formation_energy_with_spin_orbit_eV_per_atom": -0.146, "band_gap_with_spin_orbit_eV": 0.0, "states_at_fermi_level_with_spin_orbit_per_eV_per_atom": 0.24, "dimensions_of_bonding": 3, "is_polar": false, "nearest_neighbours_Å": {"Au–Zn": 2.65, "Au–Au": 2.76}, "neighbours": {"Au1": "8 Au (2 at 2.76, 2 at 2.90 and 4 at 2.92 Å) and 4 Zn at 2.78 Å [distorted cuboctahedron]", "Au2": "4 Zn (2 at 2.69 and 2 at 2.77 Å) and 7 Au (5 at 2.76 to 2.90 and 2 at 3.26 Å)", "Au3": "4 Zn (1 at 2.65, 1 at 2.66 and 2 at 2.83 Å) and 7 Au at 2.88 to 3.26 Å", "Zn": "10 Au at 2.65 to 2.83 Å"}, "lowest_mixture_of_other_formulas": [{"formula": "Au3Zn", "space_group": "Cmce", "share_of_atoms": 0.714, "formation_energy_eV_per_atom": -0.149, "structure_is_from": "the Materials Project"}, {"formula": "Au5Zn3", "space_group": "Ibam", "share_of_atoms": 0.286, "formation_energy_eV_per_atom": -0.192, "structure_is_from": "the Materials Project"}], "energy_above_that_mixture_meV_per_atom": 19}, "notes_on_the_results": {"notes": ["Another structure of this formula, one from Alexandria in space group C2/c, lies 1 meV per atom below the crystal, which counts as a tie, and has nearly the same volume.", "No lower state came from starting with parallel spins."]}, "run_times": {"relaxation_and_ground_state": ["The learned potential PET-MAD, first guess at the structure, which DFT may not use (14 atoms): 18 s on 4 vCPUs (AMD EPYC).", "r²SCAN single point, 4 runs (14 atoms): from 17 s (147 k-points, light settings) to 33 s (147 k-points, spin-polarised, light settings) on 4 vCPUs (Intel Xeon), summing to 1.8 min.", "r²SCAN single point (14 atoms, 432 k-points): 14 s on 16 vCPUs (Intel Xeon).", "r²SCAN relaxation, 2 runs (14 atoms): 14 s (147 k-points, 5 steps) and 25 s (432 k-points, 4 steps) on 16 vCPUs (Intel Xeon).", "r²SCAN single point with band energies (14 atoms, 240 k-points, bands at 169 k-points): 28 s on 16 vCPUs (Intel Xeon).", "r²SCAN single point with density of states (14 atoms, 135 k-points, 1,080-point k-mesh for the density of states): 28 s on 16 vCPUs (Intel Xeon).", "r²SCAN+SOC single point with density of states (14 atoms, 135 k-points, 1,080-point k-mesh for the density of states): 1.7 min on 16 vCPUs (Intel Xeon).", "Together these used 64 vCPU-minutes."]}}